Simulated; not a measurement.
{"formula": "Ca3Si2As4", "space_group": "P2_1/c", "property": "band gap under pressure", "method": {"name": "r²SCAN, from cells of slightly less and more volume with the shape and atoms relaxed, at 0 K", "program": "dft", "known_error": "In our tests of r²SCAN on nine mostly stiff crystals without moments, the gap's dE/d ln V was on average 1.0 eV from the measured one and its dE/dP 7 meV per GPa, though a soft crystal's error per GPa can be many times that."}, "notes": ["The remaining notes are on the crystal's structure and ground state.", "The gap in r²SCAN is typically 20 to 30% too narrow, by our tests."], "caution": "The crystal's structure or ground state is in some doubt; see the notes after the results.", "values": {"gap_slope_with_pressure_meV_per_GPa": -45.6, "gap_slope_with_log_volume_eV": 2.48, "least_direct_gap_slope_with_log_volume_eV": 2.44, "hydrostatic_bulk_modulus_GPa": 54.3}, "structure": {"cell": {"a": 7.284, "b": 17.683, "c": 7.15, "beta": 111.64}, "sites": [["Ca", "4e", 0.2192, 0.1838, 0.0129], ["Ca", "4e", 0.2548, 0.0602, 0.5114], ["Ca", "4e", 0.2612, 0.5594, 0.5027], ["Si", "4e", 0.2121, 0.6295, 0.0297], ["Si", "4e", 0.3153, 0.7402, 0.9202], ["As", "4e", 0.0081, 0.5616, 0.7521], ["As", "4e", 0.0385, 0.687, 0.2228], ["As", "4e", 0.4966, 0.1972, 0.7716], ["As", "4e", 0.4977, 0.5678, 0.2417]], "relaxed_in": "r²SCAN", "starting_structure": "a measured one from the Crystallography Open Database"}, "ground_state": {"method": "r²SCAN", "program": "dft", "energy_above_hull_meV_per_atom": 0, "band_gap_eV": 1.12, "magnetic_order": "none"}, "notes_on_the_results": {"notes": ["With 2% less and more volume (steps of 0.02 in ln V), and the shape and atoms relaxed, the pressure changes by +1.13 and −1.04 GPa, which is a bulk modulus of 54.3 GPa. Each 1% of volume changes a by 0.36%, b by 0.36% and c by 0.29%, and the angles too.", "The r²SCAN gap changes by −50 meV when squeezed and by +49 meV when stretched, so dE/d ln V is 2.48 eV and dE/dP is −45.6 meV per GPa.", "The least direct gap changes by −50 meV when squeezed and by +48 meV when stretched, so its dE/d ln V is 2.44 eV and its dE/dP is −44.9 meV per GPa.", "The remaining notes are on the crystal's structure and ground state.", "Learned potentials relaxed some other structures of this formula and put them higher, and DFT didn't calculate them, so one may still be lower."]}, "run_times": {"this_property": ["r²SCAN relaxation in a fixed cell, 7 runs (36 atoms, 60 k-points): from 33 s (1 step) to 93 s (4 steps) on 16 vCPUs (AMD EPYC), summing to 8.1 min.", "r²SCAN single point with band energies, 3 runs (36 atoms, 12 k-points): from 28 s (bands at 40 k-points) to 34 s (bands at 46 k-points) on 16 vCPUs (AMD EPYC), summing to 94 s.", "Together these used 2.6 vCPU-hours."]}}